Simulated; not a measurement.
{"formula": "CuSnSbSe3", "space_group": "P2_1/m", "property": "Seebeck coefficient against doping and temperature", "of": {"carriers": "holes"}, "method": {"name": "Boltzmann equation at a constant relaxation time, on HSE06's bands with spin–orbit coupling, as our own script fitted them to its levels and r²SCAN's", "program": "The DFT code and BoltzTraP2 26.3.1", "known_error": "In our tests on 16 doped crystals with gaps under 1 eV in r²SCAN, it missed 66 measured coefficients by 20 μV/K in the median, and nine in ten by under 70. Our checks add no k-points between the lines that a note describes, so a value can occasionally be off by several times what they show, above all where many bands cross near an edge, as in a supercell."}, "notes": ["Each mass is that of one parabolic band with as many holes and the same conductivity or Seebeck coefficient. Those are of the holes alone, and count the undoped crystal's own among them.", "The values without an axis are for grains of all orientations side by side. In so low a symmetry the axes are the conductivity's principal ones, which are found anew at each doping and temperature.", "While one sign of carrier conducts, the coefficient depends on how the relaxation time changes with energy, and not on its length. The second set of values has scattering in proportion to the density of states, which in doped crystals missed measurements by more, nearly always falling short, and sometimes had the wrong sign.", "Doping only moves the Fermi level in the static crystal's bands, which is crude at 10²¹ per cm³. Phonon drag and polarons are left out, and whether the crystal can be so doped or so heated isn't calculated.", "The remaining notes are on the crystal's structure and ground state.", "r²SCAN+rVV10 puts Cu's and Ag's filled d levels too high, so such a compound's gap is typically 0.6 to 1.1 eV too narrow, and can close."], "caution": "Some of these results are doubtful; see the notes after them.", "values": {"net_doping_per_cm3": [1e+18, 1e+19, 1e+20, 1e+21], "seebeck_coefficient_microvolt_per_K": {"300 K": [494, 299, 122, 41], "600 K": [544, 388, 201, 72], "900 K": [76, 369, 254, 99]}, "seebeck_coefficient_with_scattering_by_density_of_states_microvolt_per_K": {"300 K": [448, 255, 91, 7], "600 K": [510, 338, 151, 25], "900 K": [189, 342, 194, 45]}, "seebeck_coefficient_by_axis_microvolt_per_K": {"best conducting": {"300 K": [501, 306, 130, 36], "600 K": [567, 395, 206, 64], "900 K": [198, 396, 254, 90]}, "second": {"300 K": [489, 292, 112, 44], "600 K": [518, 378, 192, 79], "900 K": [-86, 333, 251, 108]}, "third": {"300 K": [482, 286, 108, 60], "600 K": [503, 382, 201, 94], "900 K": [81, 336, 269, 119]}}, "conductivity_over_relaxation_time_1e18_per_ohm_m_s": {"300 K": [0.082, 0.81, 7.6, 62], "600 K": [0.078, 0.74, 7.1, 59], "900 K": [0.39, 0.78, 6.6, 56]}, "conductivity_over_relaxation_time_by_axis_1e18_per_ohm_m_s": {"best conducting": {"300 K": [0.13, 1.3, 13, 110], "600 K": [0.13, 1.3, 13, 100], "900 K": [0.57, 1.3, 12, 95]}, "second": {"300 K": [0.083, 0.83, 7.4, 53], "600 K": [0.075, 0.7, 6.5, 52], "900 K": [0.44, 0.73, 6.0, 50]}, "third": {"300 K": [0.029, 0.29, 2.4, 23], "600 K": [0.026, 0.24, 2.2, 22], "900 K": [0.15, 0.27, 2.2, 22]}}, "undoped_seebeck_coefficient_microvolt_per_K": {"300 K": -112, "600 K": -23, "900 K": -9}, "undoped_seebeck_coefficient_with_scattering_by_density_of_states_microvolt_per_K": {"300 K": -78, "600 K": 142, "900 K": 126}, "undoped_seebeck_coefficient_by_axis_microvolt_per_K": {"best conducting": {"300 K": -501, "600 K": 184, "900 K": 122}, "second": {"300 K": 310, "600 K": -253, "900 K": -175}, "third": {"300 K": -62, "600 K": 0, "900 K": 21}}, "undoped_conductivity_over_relaxation_time_1e18_per_ohm_m_s": {"300 K": 1.4e-05, "600 K": 0.025, "900 K": 0.38}, "undoped_conductivity_over_relaxation_time_by_axis_1e18_per_ohm_m_s": {"best conducting": {"300 K": 2e-05, "600 K": 0.034, "900 K": 0.54}, "second": {"300 K": 1.7e-05, "600 K": 0.031, "900 K": 0.45}, "third": {"300 K": 6.2e-06, "600 K": 0.0097, "900 K": 0.14}}, "undoped_carriers_of_each_sign_per_cm3": {"300 K": 82000000000000.0, "600 K": 1.7e+17, "900 K": 2.9e+18}, "fermi_level_below_the_valence_band_top_eV": {"300 K": [-0.08, -0.02, 0.06, 0.3], "600 K": [-0.22, -0.1, 0.03, 0.29], "900 K": [-0.3, -0.21, -0.02, 0.27]}, "conductivity_mass_in_electron_masses": {"300 K": [0.34, 0.35, 0.37, 0.46], "600 K": [0.38, 0.38, 0.4, 0.48], "900 K": [0.41, 0.42, 0.43, 0.51]}, "seebeck_mass_in_electron_masses": {"300 K": [1.0, 1.0, 0.99, 1.4], "600 K": [1.0, 1.0, 1.0, 1.2], "900 K": [1.1, 1.1, 1.1, 1.2]}, "highest_power_factor_over_relaxation_time_1e10_W_per_m_K2_s": {"300 K": 12, "600 K": 34, "900 K": 60}, "doping_at_that_power_factor_per_cm3": {"300 K": 7e+19, "600 K": 6e+20, "900 K": 5e+20}, "seebeck_coefficient_at_that_power_factor_microvolt_per_K": {"300 K": 148, "600 K": 97, "900 K": 138}, "with_a_coefficient_of_at_least_100_microvolt_per_K": {"highest_power_factor_over_relaxation_time_1e10_W_per_m_K2_s": {"600 K": 34}, "doping_at_that_power_factor_per_cm3": {"600 K": 5e+20}, "seebeck_coefficient_at_that_power_factor_microvolt_per_K": {"600 K": 101}}, "gap_of_these_bands_eV": 0.66}, "structure": {"cell": {"a": 8.389, "b": 4.002, "c": 8.897, "beta": 100.42}, "sites": [["Cu", "2e", 0.0664, 0.25, 0.0781], ["Sn", "2e", 0.1856, 0.25, 0.7679], ["Sb", "2e", 0.6731, 0.25, 0.6396], ["Se", "2e", 0.0996, 0.25, 0.362], ["Se", "2e", 0.5833, 0.25, 0.3305], ["Se", "2e", 0.7689, 0.25, 0.986]], "relaxed_in": "r²SCAN+rVV10", "starting_structure": "a calculated one from the Alexandria database"}, "ground_state": {"method": "r²SCAN+rVV10", "program": "dft", "energy_above_hull_meV_per_atom": 76, "magnetic_order": "none"}, "notes_on_the_results": {"notes": ["The bands are r²SCAN's, corrected by a fit to HSE06's own levels at 50 k-points. Near the edges the fit misses a point that is left out of it by about 8 meV, on average.", "The bands have a gap of 0.66 eV, against a gap of 0.43 eV in r²SCAN with spin–orbit coupling. HSE06 was made self-consistent on a thin k-mesh, which can widen a narrow gap by about 0.05 eV.", "Within 0.3 eV of their top, the valence bands have maxima at a point near k = (0.08, 0.05, −0.21) (4 valleys) and at a point near k = (0, 0.32, 0.5) (2 valleys, 0.17 eV lower). Here k is in the reciprocal axes of the conventional cell. Valleys with a barrier of under 15 meV between them count as one. Where two bands cross, the interpolation can make the crossing look like a valley.", "The sums count the calculated bands' states within 1.2 eV of the band edges, with BoltzTraP2's limit on the Fermi function's argument (fd._FD_XMAX) set to 60. For the second set, our script finds the mean squared velocity at each energy in bins of 0.005 meV, on up to eight randomly shifted k-meshes.", "BoltzTraP2 interpolated the bands from 2,873 k-points that symmetry leaves distinct, and misses further points near the edges by about 1 meV. The crystal's lattice planes lie up to 8.7 Å apart, so each k-point near a band edge was put on a line of 12 across the zone, at right angles to those planes. As a check, the sums were repeated with lines of half as many, and with a Fourier series that is smoother from one line to the next, each time with other random shifts. That changes the given tables of Seebeck coefficients and conductivities by 5% or less, with a coefficient's size taken as at least 86 μV/K and at most 500.", "The undoped crystal's own electrons and holes change the coefficient by 10 μV/K or more up to 10¹⁸ per cm³ at 600 K and up to 10¹⁹ at 900 K, and the second set's often at heavier doping and lower temperature too. Those values hang on the gap, and on giving electrons and holes the same relaxation time.", "The undoped values hang on the gap, and the coefficient above all on the assumption that electrons and holes have the same relaxation time. At 600 and 900 K the two sets disagree even in its sign, so the bands alone don't settle it. At 300 K they hold only for a perfect crystal, since a real one's defects can outnumber so few carriers.", "The highest power factor is sought among the dopings of 10¹⁷ to 10²¹ per cm³ that give the coefficient the carriers' own sign, and leave the Fermi level within 0.5 eV of the gap. At 600 K its coefficient is under 100 μV/K in size, so the carriers' own conduction of heat would leave a poor thermoelectric."]}, "run_times": {"this_property": ["r²SCAN single point, 2 runs (12 atoms): 11 s (36 k-points) and 25 s (150 k-points) on 4 vCPUs (AMD EPYC).", "r²SCAN single point with band energies, 3 runs (12 atoms, 80 k-points): from 11 s (bands at 60 k-points) to 20 s (bands at 148 k-points) on 16 vCPUs (AMD EPYC), summing to 43 s.", "r²SCAN single point with band energies, 2 runs (12 atoms, 80 k-points): 11 s (bands at 15 k-points) and 25 s (bands at 30 k-points) on 4 vCPUs (AMD EPYC).", "r²SCAN+SOC single point with band energies, 16 runs (12 atoms, 72 k-points): from 26 s (bands at 63 k-points) to 2.0 min (bands at 69 k-points) on 16 vCPUs, summing to 16 min.", "Gaussian-process model of a hybrid's correction to the bands, 4 runs: 2 to 4 s each on 4 vCPUs (AMD EPYC), summing to 11 s.", "HSE06+SOC single point with band energies, 4 runs (12 atoms, 12 k-points, light settings): from 1.8 min to 3.1 min (both of those: bands at 9 k-points) on 32 vCPUs (Intel Xeon), summing to 10 min.", "r²SCAN+SOC single point with band energies, 26 runs (12 atoms, 72 k-points): from 71 s to 4.1 min (both of those: bands at 80 k-points) on 16 vCPUs (Intel Xeon), summing to 60 min.", "BoltzTraP2, band interpolation and Boltzmann transport, 2 runs (12 atoms, 9 bands): 1.7 min (2,275 irreducible k-points) and 2.5 min (2,873 irreducible k-points) on 16 vCPUs.", "BoltzTraP2, band interpolation and Boltzmann transport (12 atoms, 9 bands, 2,873 irreducible k-points): 63 s on 4 vCPUs (AMD EPYC).", "BoltzTraP2, band interpolation and search for valleys (12 atoms, 9 bands, 801 irreducible k-points): 29 s on 4 vCPUs (Intel Xeon).", "Together these used 27 vCPU-hours."]}}